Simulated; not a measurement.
{"formula": "CePdIn", "space_group": "P-62m", "property": "altermagnetism and spin splitting", "method": {"name": "r²SCAN", "program": "dft", "known_error": "Its classing of a given order agreed with a second analysis for all 137 antiferromagnets in our tests, so it is as sure as the calculated order and structure."}, "notes": ["In the calculated order, spins are opposed in all of the Ce–Ce pairs at 4.02 Å and in none at 4.06 Å. The real crystal's pattern can be another.", "The remaining notes are on the crystal's structure and ground state.", "r²SCAN leaves the 4f electron of trivalent Ce at the Fermi level, which can make an insulator a metal. A partly filled 4f shell has several states in r²SCAN, and a calculation can end in one that is up to 0.1 eV per atom above the lowest.", "r²SCAN can give a metal moments that are too large, or that the real one lacks, and can choose the wrong order."], "caution": "The crystal's structure or ground state is in some doubt; see the notes after the results.", "structure": {"cell": {"a": 7.78, "c": 4.019}, "sites": [["Ce", "3f", 0.414, 0, 0], ["Pd", "1a", 0, 0, 0], ["Pd", "2d", "1/3", "2/3", 0.5], ["In", "3g", 0.7498, 0, 0.5]], "relaxed_in": "r²SCAN", "starting_structure": "a measured one from the Crystallography Open Database"}, "values": {"is_altermagnet": false, "largest_spin_moment_within_a_sphere_μB": 0.95}, "ground_state": {"method": "r²SCAN", "program": "dft", "energy_above_hull_meV_per_atom": 0, "magnetic_order": "antiferromagnetic", "kind_of_order_is_decided_in_this_method": false}, "notes_on_the_results": {"notes": ["It isn't an altermagnet, since a translation takes one spin's atoms to the other's, which makes the two spins' bands the same at every k-point. None of the orders that were searched is one.", "The remaining notes are on the crystal's structure and ground state.", "Learned potentials relaxed some other structures of this formula and put them higher, and DFT didn't calculate them, so one may still be lower.", "The magnetic order is undecided, since the lowest states are too close to rank with confidence."]}}